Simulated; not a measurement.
{"formula": "Ni3Te2", "space_group": "Ibam", "property": "plasma frequency and Fermi velocity", "method": {"name": "r²SCAN", "program": "The DFT code and BoltzTraP2 26.3.1", "known_error": "In our tests on 28 metals, its plasma frequencies missed the measured ones by 13% in the median and were mostly too high, most of all in the magnets Fe and FeSn, at 1.7 and 2.6 times the measured."}, "notes": ["BoltzTraP2 interpolated the bands from 1586 irreducible k-points. The sums over the Fermi surface are at 300 K, without spin–orbit coupling. The plasma frequency is Drude's, unscreened. All electrons are taken to have one mean free path λ, which isn't calculated. Correlations that make electrons heavier are left out."], "caution": "The crystal's structure or ground state is in some doubt; see the notes after the results.", "values": {"plasma_frequency_eV": 4.03, "rms_fermi_velocity_1e5_m_per_s": 3.82, "resistivity_times_mean_free_path_1e-16_ohm_m2": 12.5, "lowest_plasma_frequency_eV": 3.32, "highest_plasma_frequency_eV": 4.68, "resistivity_times_mean_free_path_along_best_axis_1e-16_ohm_m2": 9.38, "resistivity_times_mean_free_path_along_worst_axis_1e-16_ohm_m2": 17.1}, "structure": {"cell": {"a": 6.017, "b": 10.409, "c": 5.261}, "sites": [["Ni", "4a", 0, 0, 0.25], ["Ni", "8j", 0.1704, 0.3902, 0], ["Te", "8j", 0.2416, 0.642, 0]], "relaxed_in": "r²SCAN", "starting_structure": "a calculated one from the Alexandria database"}, "ground_state": {"method": "r²SCAN", "program": "dft", "energy_above_hull_meV_per_atom": 67, "magnetic_order": "none"}, "notes_on_the_results": {"notes": ["The plasma frequency is 4.68 eV along c, 3.98 along b and 3.32 along a, with a root mean square of 4.03. On their own k-mesh, these sums have 0.70 states per eV and atom at the Fermi level.", "The resistivity times λ is 9.38 × 10⁻¹⁶ Ω m² along c, 13.4 along b and 17.1 along a, with a harmonic mean of 12.5.", "The remaining notes are on the crystal's structure and ground state.", "The crystal lies 67 meV per atom above another structure of this formula, one built by analogy with a form of Ni₃Se₂, in space group R32.", "Another structure of this formula, a measured one (COD 1533591) in space group P2_1/m, lies 53 meV per atom below the crystal."]}, "run_times": {"this_property": ["r²SCAN single point with band energies, 8 runs (10 atoms, 256 k-points): from 12 s (bands at 102 k-points) to 36 s (bands at 793 k-points) on 16 vCPUs, summing to 2.9 min.", "BoltzTraP2, band interpolation and Boltzmann transport, 4 runs (10 atoms, 7 bands): from 4 s (102 irreducible k-points) to 21 s (1,586 irreducible k-points) on 4 vCPUs (AMD EPYC), summing to 39 s.", "Together these used 48 vCPU-minutes."]}}